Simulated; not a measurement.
{"defect": "Hf in place of Si", "place": "1.0 Å into the amorphous SiO₂ from interface 2, orthorhombic Hf₀.₅Zr₀.₅O₂(100) over amorphous SiO₂", "stack": "orthorhombic Hf₀.₅Zr₀.₅O₂(100) on amorphous SiO₂", "series": ["Hf on the Si site of amorphous SiO₂ in a stack of orthorhombic Hf₀.₅Zr₀.₅O₂(100) on amorphous SiO₂, by its depth at interface 2, orthorhombic Hf₀.₅Zr₀.₅O₂(100) over amorphous SiO₂"], "model": "The clean cell has 261 atoms and is 11.3 × 11.3 Å in the plane. It repeats 13 Å of orthorhombic Hf₀.₅Zr₀.₅O₂ and 13 Å of amorphous SiO₂, with no vacuum. The periodic stack has 13 Å of orthorhombic Hf₀.₅Zr₀.₅O₂(100), at its own lattice, and 13 Å of amorphous SiO₂, with two abrupt interfaces and no hydrogen. The crystal's longest axis is normal to the interfaces, so it is polarised along them, and not across them. The glass was melted and quenched between the crystal's faces, with springs to keep the crystal whole, on the learned potential NEP89, and then annealed on the learned potential PET-MAD, while a restraint kept the layers from polarising along the normal. This one was chosen from 8 that r²SCAN relaxed, by their energies, gaps, built-in fields and odd coordinations. It was made with Hf, of which Zr then replaced half, in an ordered pattern. r²SCAN aged it by keeping whichever of 252 local disturbances lowered it, and relaxed its atoms and its period. It is one model of many possible local structures.", "method": "Plane-wave PAW DFT in our DFT code, with waves that fade out about a cutoff of 510 eV and end at 561, the one k-point (¼, ¼, ¼) and 0.01 eV of Gaussian smearing. The meta-GGA r²SCAN and the screened hybrid HSE06 each relaxed all the atoms, at a fixed lattice. The learned potential PET-MAD, which knows no charge, relaxed 40 starts near this site and proposed 12 forms. Rough neutral single points, and then the relaxed states' orbitals, suggested which charges could be stable with the Fermi level between about -0.5 and 7.0 eV on HSE06's scale below. No charge past ±4 was tried, nor past ±2 in a cell that differs from the clean one only by an O atom or an added H. r²SCAN relaxed the likeliest forms, and some that were built by rule, with the charge +4, +3, +2, +1, 0 or −1. In each charge that it held, it also relaxed any new form among the lowest two that another learned potential found from those forms and 32 or more distortions. That search had two rounds, whose starts and forms are counted together, repeats included. The second had more and other distortions, and handed up to twice as many forms to r²SCAN. HSE06 relaxed the lowest of them and further starts, with the charge +2, +1, 0 or −1. Each charge's lowest state was then solved again, in every functional, with a free spin and a search for lower electronic states. A charge counts only if it stays at the defect. Its periodic images are removed by this study's own solution of Komsa and Pasquarello's model, with a Gaussian charge and a fitted dipole between layers of calculated permittivity, lined up at the far atoms. As a check, HSE06 relaxed each state again in a cell of twice the area, without that search. A layer's band edges are calculated apart, in the same functional on a k-mesh, and lined up by the potential at its inner atoms. They are the bulk material's, and lack a thin layer's confinement, though a monolayer's are those of the lone sheet. A crystal's have r²SCAN's shift from spin–orbit coupling, which nothing else has, and a glass's lie in the tails of its bands. No energy has vibrations or temperature.", "known_errors": "Against 10 measured levels of dangling bonds at Si and SiC under SiO₂, HSE06 was 0.58 eV off on average (28% of the gap). That failed our check, as it did no better between like cases than predicting no change. On Si its +1/0 levels were on average 0.31 eV too low (28%), and its 0/−1 levels 0.13 eV too high (12%). On SiC those of a C adatom over a second-layer C, which may not be the measured centre, were 2.01 eV too high (62%). Against 46 measured levels of main-group defects in bulk crystals, placed in the middle of such stacks' channels, HSE06 gave a value for 43, and was 0.13 eV off on average (7% of the gap). That missed our marks, but beat predicting no change between like cases. Against 24 measured levels of transition metals placed likewise, HSE06 was 0.18 eV off on average (13% of the gap). That passed our check. Against 9 measured levels in insulators, which are less surely assigned, HSE06 gave a value for 7, and was 0.54 eV off on average (8% of the insulator's calculated gap), mostly too low. That missed our marks, but beat predicting no change between like cases. Against 36 measured valence offsets at insulators, HSE06 was 0.73 eV off on average (36% of their size), mostly too low. That missed our marks, but beat predicting no change between like cases. HSE06's isotropic hyperfine couplings were a median of 22% from 9 measured ones. That missed our marks, but beat predicting no change between like cases. A 4×4 k-mesh moved r²SCAN's formation energies of seven defects by up to 0.03 eV (about 1%) in a stack on Si that is 12 Å wide, and a Si vacancy's by 0.18 eV (about 5%) in one of 11 Å. The search for forms had one round unless the method says two, and it can miss a lower one, above all in a glass. After one round, a harder search put some charge over 0.1 eV lower in r²SCAN in 18 of 70 random defects, by 0.55 eV on average (19% of those formation energies) and up to 1.3. After two, a third round did so in 8 of 50 others, by 0.47 eV on average (23% of those formation energies) and up to 1.0. A state with fewer than two unpaired electrons had our DFT code's light search for lower electronic states, and its standard one lowered none of 180 such states. In 139 defects, VASP's r²SCAN levels on the same structures differed by 0.02 eV on average (0.8% of the first layer's HSE06 gap).", "notes": ["In HSE06's charge +2 the stack's own anions have bonded to each other (O143–O150), which takes two holes. A level that makes such a bond may be the stack's own, and the search reaches it beside only some defects.", "The defect may have further levels in its own layer's wider gap, since a charge whose orbital lies in the bands of orthorhombic Hf₀.₅Zr₀.₅O₂ can't be kept on it here."], "conventions": "Edges, levels and orbitals count from each functional's own valence edge of orthorhombic Hf₀.₅Zr₀.₅O₂, where that layer comes nearest to the defect. A formation energy has the Fermi level there, and exchanges atoms with hcp Hf and Si. A solid element has its r²SCAN structure, a dense k-mesh, and no spin unless it's Cr, Mn, Fe, Co or Ni. A hybrid's energy for a metal is a doubtful zero, as the program often warned there of an unstable state, and its search lowered Co and Ni by 0.1 to 0.3 eV an atom. Atoms keep their numbers in the clean stack. The near atoms' places count from the defect's centre, with z across the layers. Each is at its periodic image nearest that, so a bond may cross the cell's edge. An IAO charge is an atom's charge in our DFT code's intrinsic atomic orbitals. A distortion includes any shift of whole layers against each other, which so small a cell can exaggerate.", "the_site_in_the_clean_stack_in_HSE06": {"atoms": [{"atom": "Si171", "bonds_angstrom": ["O 1.636", "O 1.724", "O 1.732", "O 1.732", "O 1.742"], "iao_charge": 1.72}]}, "band_edges_eV": {"HSE06": {"orthorhombic Hf₀.₅Zr₀.₅O₂": {"valence": 0.0, "conduction": 5.57}, "amorphous SiO₂": {"valence": -0.48, "conduction": 6.99}}, "HISS": {"orthorhombic Hf₀.₅Zr₀.₅O₂": {"valence": 0.0, "conduction": 6.44}, "amorphous SiO₂": {"valence": -0.51, "conduction": 8.04}}, "TASK": {"orthorhombic Hf₀.₅Zr₀.₅O₂": {"valence": 0.0, "conduction": 5.2}, "amorphous SiO₂": {"valence": -0.46, "conduction": 8.03}}, "r²SCAN": {"orthorhombic Hf₀.₅Zr₀.₅O₂": {"valence": 0.0, "conduction": 4.45}, "amorphous SiO₂": {"valence": -0.38, "conduction": 5.98}}, "G₀W₀ from HSE06, in the bulk crystal, on HSE06's scale, with no like correction to the defect's levels": {"known_error": "G₀W₀'s edges aren't shown to be better than the hybrids'. It has no vertex terms or vibrations, its gap of Si is 1.41 eV, or 26% over the 1.12 measured at room temperature, and a start from r²SCAN made seven crystals' gaps 6 to 15% narrower.", "orthorhombic Hf₀.₅Zr₀.₅O₂": {"valence": -0.77, "conduction": 5.62}}}, "lowest held charges as the Fermi level rises through the gap of orthorhombic Hf₀.₅Zr₀.₅O₂": {"HSE06": ["+2", "0"], "HISS": ["+2", "0"], "TASK": ["+2", "0"], "r²SCAN": ["+2", "0"]}, "charge_transition_levels": [{"charges": "+2/+1", "eV": {"HSE06": 2.13, "HISS": 2.6, "TASK": 1.23, "r²SCAN": 1.19}, "against orthorhombic Hf₀.₅Zr₀.₅O₂": {"in the gap": ["HSE06", "HISS", "TASK", "r²SCAN"]}, "in_HSE06": {"both_charges_can_be_the_lowest": false, "note": "The two charges differ in their bonds, so the distortion and any relaxation energy include that rebonding, which may have a barrier.", "from the edges of orthorhombic Hf₀.₅Zr₀.₅O₂, eV": {"over_valence": 2.13, "under_conduction": 3.44}, "from the edges of amorphous SiO₂, eV": {"over_valence": 2.61, "under_conduction": 4.87}, "eV in a cell of twice the area": 2.2}}, {"charges": "+2/0", "eV": {"HSE06": 1.7, "HISS": 2.25, "TASK": 0.91, "r²SCAN": 0.88}, "against orthorhombic Hf₀.₅Zr₀.₅O₂": {"in the gap": ["HSE06", "HISS", "TASK", "r²SCAN"]}, "in_HSE06": {"both_charges_can_be_the_lowest": true, "mass_weighted_distortion_angstrom_root_u": 11.6, "note": "The two charges differ in their bonds, so the distortion and any relaxation energy include that rebonding, which may have a barrier.", "from the edges of orthorhombic Hf₀.₅Zr₀.₅O₂, eV": {"over_valence": 1.7, "under_conduction": 3.86}, "from the edges of amorphous SiO₂, eV": {"over_valence": 2.18, "under_conduction": 5.29}, "eV in a cell of twice the area": 1.73}}, {"charges": "+1/0", "eV": {"HSE06": 1.28, "HISS": 1.9, "TASK": 0.59, "r²SCAN": 0.57}, "against orthorhombic Hf₀.₅Zr₀.₅O₂": {"in the gap": ["HSE06", "HISS", "TASK", "r²SCAN"]}, "in_HSE06": {"both_charges_can_be_the_lowest": false, "mass_weighted_distortion_angstrom_root_u": 4.2, "from the edges of orthorhombic Hf₀.₅Zr₀.₅O₂, eV": {"over_valence": 1.28, "under_conduction": 4.29}, "from the edges of amorphous SiO₂, eV": {"over_valence": 1.76, "under_conduction": 5.71}, "at the fixed atoms of charge +1": {"vertical_level_eV": 3.21, "relaxation_energy_eV": 1.93}, "at the fixed atoms of charge 0": {"vertical_level_eV": -0.05, "relaxation_energy_eV": 1.33}, "eV in a cell of twice the area": 1.26}}], "U = E(q+1) + E(q−1) − 2E(q), in eV, by q": {"+1": {"HSE06": -0.85, "HISS": -0.7, "TASK": -0.63, "r²SCAN": -0.63}}, "charge_states": [{"charge": "+2", "formation_energy_eV": {"HSE06": -5.25, "HISS": -6.37, "r²SCAN": -3.76}, "in_HSE06": {"net_spin_moment_mu_B": 0, "atoms": [{"atom": "Hf262", "bonds_angstrom": {"O212": 1.983, "O144": 1.996, "O203": 2.025, "O251": 2.05, "O150": 2.156, "O257": 2.387}, "iao_charge": 1.61}, {"atom": "Zr4", "bonds_angstrom": {"O122": 1.988, "O208": 2.0, "O113": 2.114, "O248": 2.171, "O109": 2.192, "O200": 2.213}, "iao_charge": 1.66, "iao_charge_in_the_clean_stack": 1.66}, {"atom": "O143", "bonds_angstrom": {"O150": 1.438, "Si151": 1.726, "Hf10": 2.49}, "bond_angles_degrees": [106.9, 125.5, 127.5], "iao_charge": -0.46, "iao_charge_in_the_clean_stack": -0.81}, {"atom": "Hf10", "bonds_angstrom": {"O203": 2.016, "O95": 2.079, "O125": 2.119, "O114": 2.121, "O216": 2.139, "O109": 2.2, "O143": 2.49}, "iao_charge": 1.57, "iao_charge_in_the_clean_stack": 1.65}, {"atom": "O150", "bonds_angstrom": {"O143": 1.438, "Hf262": 2.156, "Zr1": 2.527}, "bond_angles_degrees": [93.2, 110.4, 116.5], "iao_charge": -0.46, "iao_charge_in_the_clean_stack": -0.82}], "new_bonds_angstrom": {"O143–O150": 1.44, "O144–Hf262": 2.0, "O150–Hf262": 2.16, "O203–Hf262": 2.03, "O212–Hf262": 1.98, "O251–Hf262": 2.05, "O257–Hf262": 2.39}, "broken_bonds_angstrom": {"Zr4–O143": 3.52, "Hf10–O150": 3.22}, "largest_move_of_a_host_atom_angstrom": {"within 5 Å": 1.31, "beyond": 1.19}, "included_correction_for_periodic_images_eV": 0.22, "near_atoms_angstrom": {"Hf262": [0.21, 0.13, -0.06], "O251": [-1.39, -0.61, 1.01], "O144": [-0.4, 1.72, 0.99], "O150": [0.53, -2.0, 0.02], "O212": [0.22, 0.88, -1.89], "O203": [1.5, 0.21, 1.5], "O257": [2.41, 0.23, -0.96], "O143": [1.92, -2.29, 0.21], "Si163": [1.71, 0.59, -2.42], "Hf7": [-1.83, 0.98, 2.35], "Zr1": [-0.98, -2.31, 2.02], "Zr5": [1.23, 2.13, 2.24], "Hf10": [2.58, -1.25, 2.38], "O125": [0.89, -2.47, 2.77], "O116": [-0.18, 1.5, 3.56], "O146": [1.62, -0.64, -3.45], "O108": [-1.25, -0.76, 3.61], "Si153": [3.85, 0.65, -0.2], "O216": [4.02, -0.47, 1.0], "Si151": [2.96, -3.22, -0.81], "O95": [1.96, -0.19, 4.05], "O208": [3.87, -3.68, 0.44], "O200": [1.79, -5.23, 0.95], "O114": [4.31, -0.81, 3.52], "O109": [3.23, -3.04, 3.48], "O248": [3.76, 4.62, 1.26], "Zr4": [3.6, -4.73, 2.12], "O113": [2.07, -5.3, 3.46], "O122": [5.5, -4.77, 2.69]}}, "change of HSE06's formation energy in a cell of twice the area, eV": -0.05, "higher_forms_without_the_electronic_search": {"r²SCAN": [{"eV_higher": 0.08, "net_spin_moment_mu_B": 0, "new_bonds_angstrom": {"Hf10–O208": 2.68, "O143–O150": 1.47, "O144–Hf262": 2.0, "O150–Hf262": 2.15, "O203–Hf262": 2.04, "O212–Hf262": 1.99, "O251–Hf262": 2.05, "O257–Hf262": 2.37}, "broken_bonds_angstrom": {"Zr4–O143": 4.39, "Hf10–O143": 3.59}}, {"eV_higher": 0.12, "net_spin_moment_mu_B": 0, "new_bonds_angstrom": {"Hf10–O208": 2.47, "O143–O150": 1.48, "O144–Hf262": 2.05, "O150–Hf262": 2.11, "O203–Hf262": 2.03, "O212–Hf262": 1.99, "O251–Hf262": 2.09, "O257–Hf262": 2.47}, "broken_bonds_angstrom": {"Zr4–O143": 4.53, "Hf10–O143": 3.57, "Hf10–O150": 3.72}}, {"eV_higher": 0.16, "net_spin_moment_mu_B": 0, "new_bonds_angstrom": {"Hf10–O208": 2.36, "O143–Hf262": 2.03, "O144–Hf262": 2.08, "O150–O251": 1.47, "O150–Hf262": 2.08, "O203–Hf262": 2.03, "O212–Hf262": 1.98, "O257–Hf262": 2.28}, "broken_bonds_angstrom": {"Zr4–O143": 4.37, "Hf9–O139": 3.16, "Hf10–O143": 3.24, "Hf10–O150": 4.12}}, {"eV_higher": 0.5, "net_spin_moment_mu_B": 0, "new_bonds_angstrom": {"Hf10–O208": 2.37, "O143–Hf262": 2.06, "O144–Hf262": 2.11, "O150–O212": 1.5, "O150–Hf262": 2.03, "O203–Hf262": 2.11, "O251–Hf262": 2.02, "O257–Hf262": 2.42}, "broken_bonds_angstrom": {"Zr1–O150": 5.0, "Zr4–O143": 4.35, "Hf10–O143": 3.23, "Hf10–O150": 5.58}}, {"eV_higher": 0.83, "net_spin_moment_mu_B": 0, "new_bonds_angstrom": {"O144–Hf262": 1.96, "O150–O251": 1.51, "O150–Hf262": 2.09, "O203–Hf262": 2.0, "O212–Hf262": 1.97, "O251–Hf262": 2.11, "O257–Hf262": 2.37}, "broken_bonds_angstrom": {"Hf10–O150": 3.81}}]}}, {"charge": "+1", "formation_energy_eV": {"HSE06": -3.12, "HISS": -3.77, "r²SCAN": -2.57}, "in_HSE06": {"net_spin_moment_mu_B": 1, "atoms": [{"atom": "Hf262", "bonds_angstrom": {"O144": 1.984, "O212": 1.984, "O203": 2.008, "O251": 2.073, "O150": 2.103, "O257": 2.489}, "iao_charge": 1.59}, {"atom": "O150", "bonds_angstrom": {"Hf262": 2.103, "Zr1": 2.183}, "bond_angles_degrees": [104.1], "iao_charge": -0.47, "iao_charge_in_the_clean_stack": -0.82}, {"atom": "Hf10", "bonds_angstrom": {"O203": 2.032, "O216": 2.13, "O114": 2.142, "O143": 2.148, "O125": 2.161, "O109": 2.183, "O95": 2.208}, "iao_charge": 1.57, "iao_charge_in_the_clean_stack": 1.65}], "new_bonds_angstrom": {"O144–Hf262": 1.98, "O150–Hf262": 2.1, "O203–Hf262": 2.01, "O212–Hf262": 1.98, "O251–Hf262": 2.07, "O257–Hf262": 2.49}, "broken_bonds_angstrom": {"Hf10–O150": 3.52}, "largest_move_of_a_host_atom_angstrom": {"within 5 Å": 0.97, "beyond": 0.45}, "hirshfeld_spins": {"O150": 0.81, "O251": 0.13}, "hyperfine_couplings_MHz": [{"atom": "O150", "isotope": "O-17", "isotropic": -43.8, "principal_values": [-302.5, 84.9, 86.3]}, {"atom": "O251", "isotope": "O-17", "isotropic": -47.1, "principal_values": [-96.3, -22.7, -22.4]}, {"atom": "Hf7", "isotope": "Hf-177", "isotropic": 29.9, "principal_values": [26.7, 26.9, 36.1]}, {"atom": "Hf262", "isotope": "Hf-177", "isotropic": -29.2, "principal_values": [-30.4, -29.7, -27.5]}], "localised_orbitals": [{"eV": 2.7, "spin": "down", "filling": 0.0, "share_on_the_near_atoms": 0.97, "largest_shares": {"O150": 0.72, "O251": 0.13}}], "included_correction_for_periodic_images_eV": 0.06, "near_atoms_angstrom": {"Hf262": [0.11, 0.11, -0.03], "O251": [-1.54, -0.56, 1.02], "O150": [-0.1, -1.98, 0.1], "O144": [-0.45, 1.71, 0.99], "O203": [1.43, 0.15, 1.48], "O212": [0.21, 0.87, -1.86], "O257": [2.42, 0.16, -0.95], "Si163": [1.7, 0.56, -2.38], "Hf7": [-1.9, 1.0, 2.38], "Zr1": [-1.05, -2.29, 2.04], "Zr5": [1.19, 2.11, 2.23], "Hf10": [2.59, -1.31, 2.28], "O125": [0.83, -2.48, 2.75], "O146": [1.58, -0.66, -3.43], "O116": [-0.23, 1.51, 3.55], "Si153": [3.84, 0.7, -0.22], "O108": [-1.3, -0.75, 3.62], "O143": [2.83, -2.71, 0.66], "O216": [4.02, -0.34, 1.04], "O95": [1.92, -0.18, 4.05], "O114": [4.26, -0.82, 3.52], "O109": [3.19, -3.02, 3.5]}}, "change of HSE06's formation energy in a cell of twice the area, eV": 0.02, "higher_forms_without_the_electronic_search": {"HSE06": [{"eV_higher": 0.07, "net_spin_moment_mu_B": 1, "new_bonds_angstrom": {"Zr4–O91": 2.34, "Zr5–O95": 2.67, "O144–Hf262": 1.99, "O150–Hf262": 2.1, "O203–Hf262": 2.01, "O212–Hf262": 1.98, "O251–Hf262": 2.08, "O257–Hf262": 2.56}, "broken_bonds_angstrom": {"Zr4–O143": 3.34, "Hf9–O91": 2.91, "Hf10–O150": 3.34}}], "r²SCAN": [{"eV_higher": 0.08, "net_spin_moment_mu_B": 1, "new_bonds_angstrom": {"Zr4–O91": 2.56, "O144–Hf262": 2.01, "O150–Hf262": 2.07, "O203–Hf262": 2.02, "O212–Hf262": 1.99, "O251–Hf262": 2.08, "O257–Hf262": 2.5}, "broken_bonds_angstrom": {"Zr4–O143": 3.33, "Hf10–O150": 3.29}}, {"eV_higher": 0.42, "net_spin_moment_mu_B": 1, "new_bonds_angstrom": {"O144–Hf262": 2.0, "O150–Hf262": 2.02, "O203–Hf262": 2.03, "O212–Hf262": 1.98, "O251–Hf262": 2.04}, "broken_bonds_angstrom": {"Hf9–O230": 3.08}}, {"eV_higher": 1.22, "net_spin_moment_mu_B": 1, "new_bonds_angstrom": {"O144–Hf262": 2.06, "O150–Hf262": 1.89, "O212–Hf262": 1.98, "O247–Hf262": 2.58, "O251–Hf262": 2.05}, "broken_bonds_angstrom": {"Hf10–O150": 3.62}}]}}, {"charge": "0", "formation_energy_eV": {"HSE06": -1.84, "HISS": -1.87, "r²SCAN": -2.0}, "in_HSE06": {"net_spin_moment_mu_B": 0, "atoms": [{"atom": "Hf262", "bonds_angstrom": {"O150": 1.969, "O212": 1.996, "O203": 2.045, "O144": 2.046, "O251": 2.064, "O257": 2.684}, "iao_charge": 1.57}, {"atom": "Hf10", "bonds_angstrom": {"O203": 2.029, "O143": 2.141, "O125": 2.147, "O216": 2.148, "O114": 2.158, "O109": 2.209, "O95": 2.237}, "iao_charge": 1.6, "iao_charge_in_the_clean_stack": 1.65}, {"atom": "O150", "bonds_angstrom": {"Zr1": 1.955, "Hf262": 1.969}, "bond_angles_degrees": [103.4], "iao_charge": -0.72, "iao_charge_in_the_clean_stack": -0.82}], "new_bonds_angstrom": {"O144–Hf262": 2.05, "O150–Hf262": 1.97, "O203–Hf262": 2.05, "O212–Hf262": 2.0, "O251–Hf262": 2.06, "O257–Hf262": 2.68}, "broken_bonds_angstrom": {"Hf10–O150": 3.22}, "largest_move_of_a_host_atom_angstrom": {"within 5 Å": 0.75, "beyond": 0.38}, "included_correction_for_periodic_images_eV": 0.0, "near_atoms_angstrom": {"Hf262": [0.0, 0.0, 0.0], "O150": [0.11, -1.95, 0.25], "O212": [0.2, 0.76, -1.83], "O203": [1.41, 0.16, 1.47], "O144": [-0.47, 1.71, 1.02], "O251": [-1.72, -0.47, 1.04], "O257": [2.5, 0.11, -0.98], "Si163": [1.69, 0.49, -2.35], "Zr1": [-1.0, -2.26, 1.84], "Hf7": [-1.91, 1.02, 2.4], "Zr5": [1.15, 2.11, 2.2], "Hf10": [2.55, -1.32, 2.25], "O125": [0.83, -2.48, 2.81], "O146": [1.59, -0.71, -3.43], "O116": [-0.24, 1.54, 3.58], "O108": [-1.3, -0.73, 3.62], "Si153": [3.87, 0.67, -0.23], "O143": [2.93, -2.75, 0.7], "O216": [4.03, -0.34, 1.04], "O95": [1.9, -0.16, 4.05], "O114": [4.23, -0.82, 3.51], "O109": [3.19, -3.02, 3.51]}}, "change of HSE06's formation energy in a cell of twice the area, eV": 0.0, "higher_forms_without_the_electronic_search": {"HSE06": [{"eV_higher": 0.15, "net_spin_moment_mu_B": 0, "new_bonds_angstrom": {"O144–Hf262": 1.99, "O150–Hf262": 2.02, "O203–Hf262": 2.04, "O212–Hf262": 1.99, "O251–Hf262": 2.05, "O257–Hf262": 2.65}}], "r²SCAN": [{"eV_higher": 0.18, "net_spin_moment_mu_B": 0, "new_bonds_angstrom": {"O144–Hf262": 1.99, "O150–Hf262": 2.02, "O203–Hf262": 2.04, "O212–Hf262": 1.99, "O251–Hf262": 2.05, "O257–Hf262": 2.62}}, {"eV_higher": 0.76, "net_spin_moment_mu_B": 0, "new_bonds_angstrom": {"O144–Hf262": 2.04, "O150–Si174": 1.65, "O150–Hf262": 2.15, "O203–Hf262": 2.0, "O212–Hf262": 1.99, "O251–Hf262": 2.03, "O257–Hf262": 2.69}, "broken_bonds_angstrom": {"Hf10–O150": 3.95, "Si174–O261": 3.06}}, {"eV_higher": 0.96, "net_spin_moment_mu_B": 0, "new_bonds_angstrom": {"Hf18–O129": 2.8, "O144–Hf262": 2.0, "O150–Hf262": 1.9, "O212–Hf262": 1.99, "O247–Hf262": 2.64, "O251–Hf262": 2.05}, "broken_bonds_angstrom": {"Hf10–O150": 3.6}}]}}], "to_add_to_HSE06's_formation_energies_eV": {"with Si from amorphous SiO₂ that is in equilibrium with the element O": -8.58}, "charges_tried_and_not_held": {"HSE06": {"−1": "an electron lay in the stack's own empty states, wholly or in part"}, "r²SCAN": {"+4": "the charge or a change of bonds went elsewhere in the stack", "+3": "a hole lay in the stack's own filled states, wholly or in part", "−1": "an electron lay in the stack's own empty states, wholly or in part"}}, "agreement_of_the_functionals": {"formation_energies_of_one_sign": "3 of 3"}, "run_times": ["r²SCAN relaxation in our DFT code, 22 runs (261 atoms): 148 to 4,942 s each on 16 vCPUs (AMD EPYC, AMD EPYC 9755, Intel Xeon).", "search of the defect's forms with the learned potential PET-MAD, 2 runs (261 atoms): 261 to 280 s each on 16 vCPUs (AMD EPYC).", "r²SCAN single point with a search for lower states in our DFT code, 4 runs (261 atoms): 239 to 1,270 s each on 16 vCPUs (AMD EPYC, Intel Xeon).", "r²SCAN rough single points on the proposed forms in our DFT code, 3 runs (261 atoms): 139 to 495 s each on 16 vCPUs (AMD EPYC, Intel Xeon).", "relaxations with a learned potential, and not DFT, 6 runs (261 atoms): 7 to 16 s each on one shared H100.", "HSE06 relaxation in our DFT code, 5 runs (261 atoms): 552 to 1,308 s each on 16 vCPUs (AMD EPYC, Intel Xeon).", "HSE06 single point with a search for lower states in our DFT code (261 atoms): 51 s on one H200.", "HSE06 relaxation in our DFT code, 2 runs (261 atoms): 1,509 to 1,849 s each on 32 vCPUs (AMD EPYC, Intel Xeon).", "HSE06 relaxation in our DFT code, 4 runs (261 to 522 atoms): 68 to 150 s each on one H100.", "HSE06 single point with a search for lower states in our DFT code, 5 runs (261 atoms): 56 to 111 s each on one H100.", "HISS single point with a search for lower states in our DFT code, 4 runs (261 atoms): 75 to 78 s each on one H100.", "TASK single point with a search for lower states in our DFT code, 3 runs (261 atoms): 17 to 22 s each on one H100.", "TASK single point with a search for lower states in our DFT code (261 atoms): 261 s on 16 vCPUs (AMD EPYC).", "r²SCAN relaxation in our DFT code (261 atoms): 30 s on one H100.", "HSE06 relaxation in our DFT code (522 atoms): 51 s on one H200."]}